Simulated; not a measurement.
{"formula": "Cu2InGaO4", "space_group": "P-3m1", "property": "point defect", "of": {"defect": "Mg on Cu's site"}, "method": {"name": "HSE06 supercell at one k-point, with the atoms held where r²SCAN left them after a search in PBEsol, and corrected for its size", "program": "VASP 6.6.1, with our DFT code for the band gap and the permittivities, and pydefect 0.10.1 for the correction"}, "notes": ["Charges from +1 to −1 were calculated, in a supercell of 96 atoms whose images lie 10.9 Å apart. There, at one mean-value k-point, away from Γ, VASP relaxed nine defect structures with PBEsol, and then, with r²SCAN, the best at each charge that the defect held. A relaxation stops, often at its first step in the second functional, once it is predicted to gain under 4 meV more in the first or 8 meV in the second, and that gain is counted. One that runs out of steps may have up to 50 meV left. The size correction (after Kumagai and Oba) uses a static permittivity of 6.7 to 11.0 by axis.", "Only the nearest neighbours are listed, so longer bonds may be left out.", "A shallow level's depth isn't the hybrid's own, since the model takes its mass and permittivity from the study in r²SCAN.", "The remaining notes are on the crystal's structure and ground state.", "r²SCAN binds monovalent Cu in oxides too weakly against divalent Cu and the metal, by about 0.1 eV for each Cu atom in our test against measurement. So it makes Cu₂O unstable against CuO and Cu, though the real one is stable.", "r²SCAN puts Cu's and Ag's filled d levels too high, so such a compound's gap is typically 0.8 to 1.5 eV too narrow, and can close."], "caution": "Some of these results are doubtful; see the notes after them.", "structure": {"cell": {"a": 3.132, "c": 11.548}, "sites": [["Cu", "2d", "1/3", "2/3", 0.2584], ["In", "1a", 0, 0, 0], ["Ga", "1b", 0, 0, 0.5], ["O", "2d", "1/3", "2/3", 0.0992], ["O", "2d", "1/3", "2/3", 0.4177]], "relaxed_in": "r²SCAN", "starting_structure": "a calculated one from the Open Quantum Materials Database"}, "values": {"host_band_gap_eV": 1.86, "stable_charges": [1, 0], "transition_levels": [{"charges": "+1/0", "above_valence_band_eV": 1.79, "below_conduction_band_eV": 0.07, "kind": "shallow donor"}]}, "ground_state": {"method": "r²SCAN", "program": "our DFT code", "energy_above_hull_meV_per_atom": 66, "magnetic_order": "none"}, "notes_on_the_results": {"notes": ["VASP then ran HSE06 on two of the defect's structures and on the perfect cell, with the atoms held. Those are the states that were stable in r²SCAN or might become so, and the hybrid hasn't tested any other charge. The valence-band top is the perfect cell's highest level, moved by r²SCAN's step from its k-point to the true top, and the gap of 1.9 eV is HSE06's by our DFT code.", "As the Fermi level rises through the gap, the defect's charge goes from +1 to 0. (+1/0) is shallow: no deeper state of its electron was found, and a hydrogen-like model with a calculated band mass of 0.48 free-electron masses binds it by roughly 0.075 eV. No negative state was found to be stable in the gap.", "Counting from the valence-band top, the study from r²SCAN's energies, in the same gap, has (+1/0) shallow, about 0.075 eV from the conduction-band bottom by a hydrogen-like model.", "At a charge of +1, it has 2 O at 1.89 Å, where Cu had 2 O at 1.84 Å, and lies 0.5 Å off the site.", "In HSE06 some of the charge is in a band at a charge of 0, so that state is left out.", "At a charge of −1 the extra electrons spread widely from each of the search's usual starting structures that settled in PBEsol, whose conduction band lies too low. So three distorted starting structures were relaxed again at a k-point where that band lies 0.85 eV higher. None gave a settled structure with those electrons localised in the gap. A DX centre isn't ruled out.", "These further numbers aren't settled. A state at a charge of 0 isn't counted, since some of the charge is in a band. If it is counted, then by HSE06's own states, at +1 and 0, (+1/0) lies 0.12 eV inside the conduction band. The energy of so spread an electron depends on the cell. At its one k-point, the perfect crystal's lowest empty level lies 0.48 eV above the conduction-band bottom, and the electron gains up to 0.11 eV by exchange with itself."], "on_the_method": {"known_error": "Twenty donors' levels were 0.13 eV from measured ones on average, but the eight deeper than 0.1 eV were 0.3 off and the worst 1.2."}}, "run_times": {"this_property": ["Our DFT code, r²SCAN single point (8 atoms, 144 k-points): 7 s on 4 vCPUs (Intel Xeon Platinum 8488C).", "Our DFT code, HSE06 single point with band energies (8 atoms, 225 k-points, bands at 3 k-points): 48 s on 16 vCPUs (AMD EPYC).", "Our DFT code, r²SCAN single point with band energies (8 atoms, 225 k-points, bands at 4 k-points): 7 s on 4 vCPUs (AMD EPYC).", "Our DFT code, r²SCAN DFPT Γ-point phonons, permittivity and Born charges with their ground state (8 atoms, 225 k-points, further k-points of its own for the field's response): 33 s on 16 vCPUs (AMD EPYC).", "pydefect, finite-size charge corrections, 8 runs: 2 to 3 s each on 4 vCPUs, summing to 18 s.", "Its runs, timed or not, include those on the perfect crystal, and the semilocal search for the defect's structures."]}}